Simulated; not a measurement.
{"formula": "Zr6Al7", "space_group": "R-3m", "property": "optical response and colour of a metal", "method": {"name": "r²SCAN", "program": "dft", "known_error": "In our tests on 21 metals, its reflectance near 633 nm missed the measured one by 4 percentage points in the median, but by 19 to 28 in copper, TiN and AuAl₂, and in an earlier test by 38 in VN."}, "notes": ["The spectrum is that of independent particles, without local fields or spin–orbit coupling. The free electrons' damping isn't calculated, but taken as 0.1 eV. The transitions between bands are smeared by 0.1 eV, and their lifetimes, which would smooth peaks and dips, are left out.", "A reflectance is a flat surface's at normal incidence, and the colour is that of its mirror reflection in daylight. They and ε are means over polarisations. The film is free-standing and has that mean ε, and the sunlight is AM1.5G. The sphere is far smaller than the wavelength, and a value for a range is a mean over photon energy.", "The lowest plasmon is taken as the first energy at which ε₁ rises through zero with an ε₂ under 2, or under 5 if that zero is sharp. The strongest peak of energy loss can lie far higher. Over 8 eV ε₁ often grazes zero, so the plasmon can be many eV wide, and another zero could have counted. Its energy hasn't been tested against measurement."], "structure": {"cell": {"a": 5.375, "c": 29.244}, "sites": [["Zr", "6c", 0, 0, 0.1655], ["Zr", "6c", 0, 0, 0.3508], ["Zr", "6c", 0, 0, 0.455], ["Al", "3a", 0, 0, 0], ["Al", "18h", 0.1642, 0.8358, 0.7423]], "relaxed_in": "r²SCAN", "starting_structure": "a guess, made by putting other elements into another crystal's structure, and relaxing or resizing it with learned potentials"}, "values": {"unscreened_plasma_energy_of_free_electrons_eV": 2.28, "least_unscreened_plasma_energy_over_polarisations_eV": 2.13, "polarisation_of_plasmon_and_onset": "along c", "lowest_plasmon_eV": 16.39, "interband_onset_eV": null, "reflectance_percent": {"450 nm": 52, "550 nm": 58, "633 nm": 60, "650 nm": 60}, "permittivity_at_633_nm": {"ε1": -2.0, "ε2": 27}, "interband_ε2": {"0.5 eV": 69, "0.75 eV": 51, "1 eV": 42, "1.25 eV": 41, "1.5 eV": 35, "2 eV": 26, "3 eV": 16, "5 eV": 11}, "plasmonic_quality_−ε1/ε2_at_633_nm": 0.08, "colour_CIELAB": {"L*": 80, "a*": 0, "b*": 5, "C*": 5}, "sunlight_absorbed_by_an_opaque_piece_percent": 41, "daylight_through_a_10_nm_film_percent": 20, "width_of_hyperbolic_range_eV": 0.0, "absorption_of_a_small_sphere_in_water_um2_per_um3": {"400 to 700 nm": 14, "700 to 1350 nm": 3.8}, "mean_interband_ε2_from_800_to_2500_nm": 45}, "ground_state": {"method": "r²SCAN", "program": "dft", "energy_above_hull_meV_per_atom": 0, "magnetic_order": "none"}, "notes_on_the_results": {"notes": ["The free electrons' plasma energy is 2.28 eV (2.1 across c and 2.5 along c). The plasmon is given for light polarised along c, where the crystal conducts best. That polarisation's ε₁ first rises through zero at 0.29 eV, but with an ε₂ of 100 that is too damped to count as a plasmon. The lowest zero that is sharp, or has little loss, is the plasmon at 16.39 eV.", "For light polarised along c, the ε₂ of the transitions between bands is already over 1 at 0.3 eV, the lowest energy that is looked at, so no onset is given. A clear window, in which it stays under 1 just above the plasmon, is looked for only where the plasmon lies under 5 eV.", "The absorption of a small sphere of it in water has no strong, clear peak between 0.5 and 5 eV, but rises to 48 μm² per μm³ by 5 eV. The sphere's plasmon needs ε₁ near −3.5 and a small ε₂.", "From 2.77 eV to 3.64 eV, ε₁ is negative for one polarisation and positive for another, and that is the widest of several such stretches. But to count as hyperbolic it has to be larger in size than ε₂ in both, and no such range is 0.05 eV wide. Within that stretch it comes nearest at 3.36 eV, where ε is −1.8 + 13i across c and 1.9 + 15i along c."]}, "run_times": {"this_property": ["r²SCAN single point with independent-particle optics (13 atoms, 256 k-points, 148 bands, k·p interpolation between the k-points): 81 s on 4 vCPUs (AMD EPYC)."]}}